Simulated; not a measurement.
{"material": "Pt(111) on TiSi-ended Ti₅Si₃(10−11) (Mn₅Si₃ structure)", "family": "metal films on ceramics with which they would react", "design": {"metal": "Pt(111)", "substrate": "Ti5Si3(10-11):TiSi"}, "interface": "Pt(111) on TiSi-ended Ti₅Si₃(10−11) (Mn₅Si₃ structure)", "metal_structure": "fcc", "model": "A clean film on a clean face, at 0 K. It is strained to a common cell with at least six of its atoms to a layer, and never to a smaller one or a multiple of that, even where the two lattices match, so it usually meets the face at many different sites. The work of adhesion is the work to part them, or twice the metal's surface energy if that is less. The contact angle follows from it by the Young–Dupré equation.", "method": "r²SCAN+rVV10 with PAW at 450 eV, in the DFT code. The learned potential PET-MAD searched for the face's reconstruction and the film's placing, and DFT relaxed the lowest that it found, with the ceramic's lower half held and the film's outer layers rigid. There is no dipole correction. Each material's crystal and surface energy, and an insulator's band edges, were calculated once beforehand, and aren't among this design's timed runs.", "check_against_measurements": {"summary": "This method failed its check. On 45 pairs that would react, changes in the work of adhesion were 1.3 J/m² from those of liquid drops, mostly read at second hand, where 0.45 was allowed and predicting none gives 0.94. Under half of the large changes had the right sign. The drops' works were divided by 0.78, for temperature. A real drop lies on the products of its reaction, while this film lies on the unreacted crystal. The angle was not scored, and the height and any barrier are unchecked.", "properties": {}}, "known_limit": "The work to part is the strained film's, while the metal's surface energy is the unstrained one. The contact angle, the cap on the work of adhesion and any interface energy therefore mix the two, and may be biased where the strain changes the film's area by over 5%, as it does in this cell. The size of that bias wasn't calculated.", "warnings": ["This face's ending names its highest atoms, or an ionic crystal's highest cation, which needn't make up its whole outer plane."], "caution": "Some of these results are doubtful; see the notes after them.", "work_of_adhesion_J_per_m2": 4.2, "work_to_part_J_per_m2": 5.77, "work_to_part_before_sides_relax_J_per_m2": 9.72, "work_to_part_by_PET_MAD_J_per_m2": 5.07, "given_back_as_sides_relax_J_per_m2": {"film": 2.07, "ceramic": 1.88}, "contact_angle_degrees": 0, "metal_surface_energy_J_per_m2": 2.1, "ceramic_surface_energy_mean_of_both_faces_J_per_m2": 2.6, "first_layer_above_highest_ceramic_atom_angstrom": -1.06, "first_layer_to_nearest_ceramic_atom": {"Pt–Ti": {"least_angstrom": 2.46, "mean_angstrom": 2.62, "film_atoms": 17, "film_atoms_near_the_least": 17, "near_means_within_angstrom": 0.35}, "Pt–Si": {"least_angstrom": 2.29, "mean_angstrom": 2.69, "film_atoms": 17, "film_atoms_near_the_least": 13, "near_means_within_angstrom": 0.35}}, "in_the_top_angstrom_of_a_cell_of_the_bare_face": "3 Ti and 3 Si", "area_angstrom2": 122.1, "film_principal_strains": [0.0686, 0.0068], "angle_as_laid_between_film_shortest_in_plane_bond_and_face_shortest_repeat_degrees": 20.2, "k_mesh": [4, 2, 1], "crystals": ["Ti₅Si₃ is indexed in P63/mcm, with a = 7.432 Å, c = 5.100 Å, as DFT relaxed it. It started from the Crystallography Open Database's entry 1541130, which PET-MAD relaxed first."], "structure_relaxed_by_PET_MAD": {"cell_angstrom": [[3.064, 6.771, 0.0], [-14.963, 6.771, 0.0], [0.0, 0.0, 30.43]], "elements": ["Ti", "Ti", "Ti", "Ti", "Si", "Si", "Ti", "Ti", "Ti", "Ti", "Si", "Si", "Ti", "Ti", "Si", "Si", "Ti", "Ti", "Ti", "Ti", "Si", "Si", "Ti", "Ti", "Ti", "Ti", "Si", "Si", "Ti", "Ti", "Si", "Si", "Ti", "Ti", "Ti", "Ti", "Si", "Si", "Ti", "Ti", "Ti", "Ti", "Si", "Si", "Ti", "Ti", "Si", "Si", "Ti", "Ti", "Ti", "Ti", "Si", "Si", "Ti", "Ti", "Ti", "Ti", "Si", "Si", "Ti", "Ti", "Si", "Si", "Ti", "Ti", "Ti", "Ti", "Si", "Si", "Ti", "Ti", "Ti", "Ti", "Si", "Si", "Ti", "Ti", "Si", "Si", "Ti", "Ti", "Ti", "Ti", "Si", "Si", "Ti", "Ti", "Ti", "Ti", "Si", "Si", "Ti", "Ti", "Si", "Si", "Pt", "Pt", "Pt", "Pt", "Pt", "Pt", "Pt", "Pt", "Pt", "Pt", "Pt", "Pt", "Pt", "Pt", "Pt", "Pt", "Pt", "Pt", "Pt", "Pt", "Pt", "Pt", "Pt", "Pt", "Pt", "Pt", "Pt", "Pt", "Pt", "Pt", "Pt", "Pt", "Pt", "Pt", "Pt", "Pt", "Pt", "Pt", "Pt", "Pt", "Pt", "Pt", "Pt", "Pt", "Pt", "Pt", "Pt", "Pt", "Pt", "Pt", "Pt", "Pt", "Pt", "Pt", "Pt", "Pt", "Pt", "Pt", "Pt", "Pt", "Pt", "Pt", "Pt", "Pt", "Pt", "Pt", "Pt", "Pt"], "positions_angstrom": [[-3.651, 2.605, 5.5], [-9.601, 9.376, 5.5], [1.181, 2.77, 5.7], [-4.768, 9.541, 5.7], [-0.786, 6.891, 5.846], [-9.8, 6.891, 5.846], [1.796, 7.247, 5.846], [-7.218, 7.247, 5.846], [-5.739, 4.661, 6.399], [-11.688, 11.432, 6.399], [-4.654, 7.025, 6.165], [-13.667, 7.025, 6.165], [-2.682, 5.23, 6.44], [-8.632, 12.001, 6.44], [-1.295, 3.04, 6.533], [-7.244, 9.811, 6.533], [-2.668, 8.343, 7.215], [-11.682, 8.343, 7.215], [0.328, 4.964, 7.283], [-8.686, 4.964, 7.283], [-4.104, 3.46, 7.873], [-10.054, 10.23, 7.873], [-2.686, 1.252, 7.895], [-8.636, 8.023, 7.895], [0.307, 1.906, 8.243], [-5.643, 8.677, 8.243], [2.285, 6.273, 8.226], [-6.728, 6.273, 8.226], [-4.134, 5.951, 8.548], [-13.148, 5.951, 8.548], [-1.558, 6.375, 8.6], [-10.572, 6.375, 8.6], [-6.443, 3.924, 9.23], [-12.392, 10.694, 9.23], [-1.888, 3.914, 9.218], [-7.838, 10.685, 9.218], [-3.666, 8.21, 9.786], [-12.68, 8.21, 9.786], [-1.084, 8.627, 9.914], [-10.098, 8.627, 9.914], [0.384, 5.937, 10.229], [-8.629, 5.937, 10.229], [-1.565, 1.589, 10.231], [-7.514, 8.36, 10.231], [-5.594, 6.61, 10.554], [-14.608, 6.61, 10.554], [-4.212, 4.385, 10.652], [-10.162, 11.156, 10.652], [0.385, 2.897, 11.245], [-5.59, 9.678, 11.25], [-2.565, 6.258, 11.218], [-11.562, 6.254, 11.207], [2.033, 4.77, 11.849], [-7.013, 4.776, 11.869], [-2.563, 9.316, 11.882], [-11.543, 9.318, 11.897], [-2.568, 3.228, 12.209], [-8.536, 10.002, 12.274], [-0.6, 7.573, 12.239], [-9.61, 7.566, 12.254], [-1.099, 0.529, 12.552], [-7.065, 7.303, 12.586], [-4.486, 7.711, 12.654], [-13.45, 7.68, 12.598], [-0.341, 5.23, 13.218], [-9.4, 5.231, 13.283], [-4.805, 5.234, 13.276], [-10.682, 11.983, 13.284], [-0.647, 2.773, 13.843], [-6.587, 9.531, 13.865], [-3.978, 9.902, 14.008], [-13.038, 9.898, 13.956], [-2.469, 7.282, 14.111], [-11.481, 7.267, 14.169], [-4.473, 2.877, 14.187], [-10.434, 9.654, 14.257], [0.481, 7.962, 14.676], [-8.559, 7.991, 14.744], [1.873, 5.602, 14.484], [-7.22, 5.66, 14.558], [-2.474, 4.155, 15.056], [-8.455, 10.761, 15.428], [-5.532, 7.586, 15.217], [-14.562, 7.544, 15.113], [-0.927, 6.15, 15.912], [-9.842, 6.055, 15.8], [0.336, 3.801, 16.151], [-8.59, 3.795, 16.106], [-5.601, 4.512, 16.173], [-11.489, 11.202, 16.2], [-3.379, 8.8, 16.359], [-12.569, 8.75, 16.174], [-2.832, 1.454, 18.342], [-10.058, 8.1, 17.748], [-0.436, 3.203, 18.804], [-7.569, 9.211, 17.72], [-5.398, 8.381, 17.794], [-2.102, 12.507, 18.312], [-1.836, 9.794, 18.043], [-6.887, 11.943, 18.001], [-4.467, 13.386, 16.809], [-4.335, 10.824, 18.328], [-9.562, 12.922, 16.111], [-9.453, 10.746, 17.986], [-9.083, 13.58, 18.563], [-11.437, 14.938, 17.684], [-11.779, 12.334, 18.463], [-8.996, 16.415, 18.264], [-14.346, 17.446, 17.554], [-13.47, 13.339, 16.627], [-12.318, 19.117, 18.211], [-17.625, 14.077, 18.242], [-15.475, 19.699, 16.073], [-3.221, 11.714, 20.593], [-3.515, 8.971, 20.335], [-0.542, 12.918, 20.504], [-5.664, 13.113, 20.353], [-6.057, 10.383, 20.433], [-3.028, 14.407, 20.374], [-7.955, 14.919, 20.498], [-8.336, 11.942, 20.496], [-5.426, 15.765, 19.958], [-10.597, 16.494, 20.434], [-10.82, 13.726, 20.553], [-7.915, 17.648, 20.53], [-13.216, 18.096, 20.518], [-13.281, 15.226, 20.396], [-13.612, 12.508, 20.398], [-15.706, 16.857, 20.432], [-15.965, 14.086, 20.431], [-2.257, 13.007, 22.663], [-2.458, 10.219, 22.663], [-2.659, 7.431, 22.663], [-4.717, 14.6, 22.663], [-4.918, 11.812, 22.663], [-5.119, 9.024, 22.663], [-7.178, 16.193, 22.663], [-7.379, 13.405, 22.663], [-7.58, 10.617, 22.663], [-9.638, 17.786, 22.663], [-9.839, 14.998, 22.663], [-10.04, 12.21, 22.663], [-12.098, 19.379, 22.663], [-12.299, 16.591, 22.663], [-12.501, 13.803, 22.663], [-14.76, 18.184, 22.663], [-14.961, 15.396, 22.663], [-4.165, 10.351, 24.93], [-1.303, 14.334, 24.93], [-1.504, 11.546, 24.93], [-6.626, 11.945, 24.93], [-3.763, 15.927, 24.93], [-3.964, 13.139, 24.93], [-9.086, 13.538, 24.93], [-9.287, 10.75, 24.93], [-6.424, 14.733, 24.93], [-11.546, 15.131, 24.93], [-11.748, 12.343, 24.93], [-8.885, 16.326, 24.93], [-14.007, 16.724, 24.93], [-14.208, 13.936, 24.93], [-11.345, 17.919, 24.93], [-16.668, 15.529, 24.93], [-13.806, 19.512, 24.93]]}, "structure_relaxed_by_DFT": {"cell_angstrom": [[3.064, 6.771, 0.0], [-14.963, 6.771, 0.0], [0.0, 0.0, 30.43]], "elements": ["Ti", "Ti", "Ti", "Ti", "Si", "Si", "Ti", "Ti", "Ti", "Ti", "Si", "Si", "Ti", "Ti", "Si", "Si", "Ti", "Ti", "Ti", "Ti", "Si", "Si", "Ti", "Ti", "Ti", "Ti", "Si", "Si", "Ti", "Ti", "Si", "Si", "Ti", "Ti", "Ti", "Ti", "Si", "Si", "Ti", "Ti", "Ti", "Ti", "Si", "Si", "Ti", "Ti", "Si", "Si", "Ti", "Ti", "Ti", "Ti", "Si", "Si", "Ti", "Ti", "Ti", "Ti", "Si", "Si", "Ti", "Ti", "Si", "Si", "Ti", "Ti", "Ti", "Ti", "Si", "Si", "Ti", "Ti", "Ti", "Ti", "Si", "Si", "Ti", "Ti", "Si", "Si", "Ti", "Ti", "Ti", "Ti", "Si", "Si", "Ti", "Ti", "Ti", "Ti", "Si", "Si", "Ti", "Ti", "Si", "Si", "Pt", "Pt", "Pt", "Pt", "Pt", "Pt", "Pt", "Pt", "Pt", "Pt", "Pt", "Pt", "Pt", "Pt", "Pt", "Pt", "Pt", "Pt", "Pt", "Pt", "Pt", "Pt", "Pt", "Pt", "Pt", "Pt", "Pt", "Pt", "Pt", "Pt", "Pt", "Pt", "Pt", "Pt", "Pt", "Pt", "Pt", "Pt", "Pt", "Pt", "Pt", "Pt", "Pt", "Pt", "Pt", "Pt", "Pt", "Pt", "Pt", "Pt", "Pt", "Pt", "Pt", "Pt", "Pt", "Pt", "Pt", "Pt", "Pt", "Pt", "Pt", "Pt", "Pt", "Pt", "Pt", "Pt", "Pt", "Pt"], "positions_angstrom": [[-3.651, 2.605, 5.5], [-9.601, 9.376, 5.5], [1.181, 2.77, 5.7], [-4.768, 9.541, 5.7], [-0.786, 6.891, 5.846], [-9.8, 6.891, 5.846], [1.796, 7.247, 5.846], [-7.218, 7.247, 5.846], [-5.739, 4.661, 6.399], [-11.688, 11.432, 6.399], [-4.654, 7.025, 6.165], [-13.667, 7.025, 6.165], [-2.682, 5.23, 6.44], [-8.632, 12.001, 6.44], [-1.295, 3.04, 6.533], [-7.244, 9.811, 6.533], [-2.668, 8.343, 7.215], [-11.682, 8.343, 7.215], [0.328, 4.964, 7.283], [-8.686, 4.964, 7.283], [-4.104, 3.46, 7.873], [-10.054, 10.23, 7.873], [-2.686, 1.252, 7.895], [-8.636, 8.023, 7.895], [0.307, 1.906, 8.243], [-5.643, 8.677, 8.243], [2.285, 6.273, 8.226], [-6.728, 6.273, 8.226], [-4.134, 5.951, 8.548], [-13.148, 5.951, 8.548], [-1.558, 6.375, 8.6], [-10.572, 6.375, 8.6], [-6.443, 3.924, 9.23], [-12.392, 10.694, 9.23], [-1.888, 3.914, 9.218], [-7.838, 10.685, 9.218], [-3.666, 8.21, 9.786], [-12.68, 8.21, 9.786], [-1.084, 8.627, 9.914], [-10.098, 8.627, 9.914], [0.384, 5.937, 10.229], [-8.629, 5.937, 10.229], [-1.565, 1.589, 10.231], [-7.514, 8.36, 10.231], [-5.594, 6.61, 10.554], [-14.608, 6.61, 10.554], [-4.212, 4.385, 10.652], [-10.162, 11.156, 10.652], [0.386, 2.9, 11.241], [-5.557, 9.671, 11.227], [-2.556, 6.256, 11.215], [-11.562, 6.255, 11.193], [2.014, 4.78, 11.872], [-7.006, 4.783, 11.893], [-2.546, 9.324, 11.893], [-11.555, 9.329, 11.86], [-2.558, 3.228, 12.192], [-8.494, 9.992, 12.209], [-0.589, 7.573, 12.238], [-9.618, 7.576, 12.25], [-1.095, 0.53, 12.555], [-7.053, 7.305, 12.572], [-4.478, 7.716, 12.651], [-13.449, 7.683, 12.566], [-0.33, 5.244, 13.245], [-9.39, 5.23, 13.253], [-4.746, 5.24, 13.276], [-10.665, 11.996, 13.241], [-0.646, 2.784, 13.837], [-6.542, 9.527, 13.803], [-3.94, 9.874, 14.032], [-13.007, 9.861, 13.95], [-2.43, 7.282, 14.1], [-11.496, 7.282, 14.115], [-4.438, 2.874, 14.197], [-10.384, 9.637, 14.126], [0.5, 7.943, 14.691], [-8.551, 7.986, 14.699], [1.913, 5.567, 14.461], [-7.168, 5.647, 14.488], [-2.44, 4.119, 15.114], [-8.365, 10.795, 15.254], [-5.592, 7.624, 15.344], [-14.557, 7.531, 15.047], [-0.964, 6.259, 16.069], [-9.985, 6.137, 15.809], [0.358, 3.867, 16.105], [-8.571, 3.873, 16.034], [-5.582, 4.55, 16.149], [-11.419, 11.059, 16.102], [-3.416, 8.876, 16.469], [-12.647, 8.727, 16.219], [-2.832, 1.492, 18.257], [-9.682, 7.775, 18.306], [-0.432, 3.114, 18.728], [-7.48, 9.031, 17.228], [-5.277, 8.731, 18.021], [-2.191, 12.873, 18.151], [-1.924, 9.981, 18.13], [-6.956, 11.824, 17.922], [-4.62, 13.404, 16.743], [-4.362, 11.209, 18.29], [-9.61, 12.872, 16.1], [-9.316, 10.441, 17.818], [-9.0, 13.502, 18.503], [-11.398, 14.844, 17.695], [-11.553, 12.199, 18.308], [-8.763, 16.249, 18.239], [-14.363, 17.524, 17.6], [-13.425, 13.312, 16.624], [-12.134, 18.98, 18.244], [-17.283, 14.078, 18.006], [-15.482, 19.705, 16.032], [-2.922, 11.558, 20.468], [-3.384, 8.829, 20.264], [-0.456, 12.852, 20.286], [-5.52, 13.086, 20.174], [-5.844, 10.326, 20.386], [-2.913, 14.334, 20.387], [-7.863, 14.832, 20.478], [-8.16, 11.856, 20.417], [-5.273, 15.829, 20.117], [-10.532, 16.378, 20.332], [-10.749, 13.637, 20.478], [-7.722, 17.57, 20.438], [-13.096, 18.029, 20.484], [-13.209, 15.074, 20.284], [-13.398, 12.341, 20.291], [-15.516, 16.765, 20.376], [-15.871, 14.001, 20.331], [-2.083, 12.913, 22.568], [-2.284, 10.125, 22.568], [-2.485, 7.337, 22.568], [-4.543, 14.506, 22.568], [-4.744, 11.718, 22.568], [-4.945, 8.93, 22.568], [-7.003, 16.099, 22.568], [-7.204, 13.311, 22.568], [-7.406, 10.523, 22.568], [-9.464, 17.692, 22.568], [-9.665, 14.904, 22.568], [-9.866, 12.116, 22.568], [-11.924, 19.285, 22.568], [-12.125, 16.497, 22.568], [-12.326, 13.709, 22.568], [-14.586, 18.09, 22.568], [-14.787, 15.302, 22.568], [-3.991, 10.258, 24.834], [-1.128, 14.24, 24.834], [-1.33, 11.452, 24.834], [-6.451, 11.851, 24.834], [-3.589, 15.834, 24.834], [-3.79, 13.046, 24.834], [-8.912, 13.444, 24.834], [-9.113, 10.656, 24.834], [-6.25, 14.639, 24.834], [-11.372, 15.037, 24.834], [-11.573, 12.249, 24.834], [-8.711, 16.232, 24.834], [-13.832, 16.63, 24.834], [-14.034, 13.842, 24.834], [-11.171, 17.825, 24.834], [-16.494, 15.435, 24.834], [-13.631, 19.418, 24.834]]}, "work_of_adhesion_is_capped": "The calculated work to part is larger than the metal's own work of cohesion, so the work of adhesion is the latter. The work to part is the interface's, and a margin of under about 0.1 J/m² doesn't settle which would break first.", "notes_on_the_results": {"warnings": ["The first layer's atoms have moved sideways against one another by 1.2 Å in rms, so that layer has turned or rearranged under the rest of the film, and the results are for that structure. In PET-MAD this placing takes 5.07 J/m² to part, against a median of 4.75 for all 16.", "The first layer has been pulled out of shape. For 3 of its 17 Pt, the nearest atom of the film's other layers is 3.79 to 4.59 Å away, against 2.79 Å as it was laid. Parting the film just behind that layer wasn't calculated.", "The ceramic's top, from which the height is taken, is at its highest Si, and 2.16 Å above the bare face's. Of the atoms in its outer 1 Å, 4 of 6 Si have risen by 0.23 to 2.32 Å and 4 of 6 Ti have risen by 0.12 to 1.74 Å. The rest have kept their heights within 0.1 Å.", "Relaxed from where they part, the two sides would give 6.23 J/m². The work to part is less, since a side lies lower when it's relaxed as it was first made.", "In every placing that PET-MAD tried, some atom left its layer, so this interface is not abrupt.", "By PET-MAD's energies of known phases, these two would react, by 0.64 eV an atom. This is their contact before any new phase has grown."]}, "run_times": ["search of a film's placings with PET-MAD (164 atoms): 346 s on 16 vCPUs (AMD EPYC).", "r²SCAN+rVV10 relaxation of a slab, 8 runs (68 to 164 atoms): 83 to 4,089 s each on 16 vCPUs (AMD EPYC, Intel Xeon)."]}